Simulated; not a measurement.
{"formula": "PaFeH6", "space_group": "R-3m", "property": "electric field gradients and quadrupole couplings", "method": {"name": "r²SCAN", "program": "dft", "known_error": "In our tests on 74 crystals, none a known magnet or with a U, 83 quadrupole couplings lay typically 10% from the measured ones, but small ones can be far off, and in four salts with nearly degenerate d orbitals Fe's Mössbauer splittings were mostly 1.6 to 3 times too large."}, "notes": ["The gradients are for atoms at rest. Vzz is the tensor's principal value of largest size. A coupling is the size of eQVzz/h, for the isotope's tabulated quadrupole moment Q (Stone, IAEA, INDC(NDS)-0833, 2021).", "Spin–orbit coupling is left out, which can move the gradients at and beside Pa. In our tests it moved some heavy elements' by next to nothing, and Bi's in Bi₂Se₃ by over half.", "The gradients are those of the magnetic state, whose order, uneven filling of the orbitals or slight distortion can give a site a gradient or an asymmetry that the structure's symmetry forbids. Where it makes a site's atoms differ, the largest is given. An NQR line leaves out the hyperfine field of that order, which would split it.", "Our tests had no ²H.", "The remaining notes are on the crystal's structure and ground state.", "Few compounds of Pa have been made, so a missing competing phase is likelier than usual.", "A partly filled 5f shell has several states in r²SCAN, and a calculation can end in one that is up to 0.1 eV per atom above the lowest, with another gap and another ranking of the magnetic orders.", "r²SCAN puts the filled 5f levels of protactinium too high and the empty ones too low, so the real gap may be much wider than r²SCAN's.", "With spin–orbit coupling a gap in r²SCAN is usually too narrow, so it needn't be nearer the real one than the gap without.", "r²SCAN can choose the wrong magnetic order, or give one to a crystal that really has none."], "caution": "The crystal's structure or ground state is in some doubt; see the notes after the results.", "values": {"sites": {"Pa": {"Vzz_1e21_V_per_m2": null}, "Fe": {"Vzz_1e21_V_per_m2": -2.02, "asymmetry": 0.02}, "H": {"Vzz_1e21_V_per_m2": 0.93, "asymmetry": 0.58, "Vzz_axis": "towards a neighbouring Fe", "isotope": "2H", "quadrupole_coupling_size_MHz": 0.064, "highest_NQR_line_MHz": 0.058}}}, "structure": {"cell": {"a": 4.322, "c": 10.861}, "sites": [["Pa", "3a", 0, 0, 0], ["Fe", "3b", 0, 0, 0.5], ["H", "18h", 0.1585, 0.8415, 0.2428]], "relaxed_in": "r²SCAN", "starting_structure": "a guess, made by putting other elements into another crystal's structure, and relaxing or resizing it with learned potentials"}, "ground_state": {"method": "r²SCAN", "program": "dft", "energy_above_hull_meV_per_atom": 0, "magnetic_order": "antiferromagnetic"}, "notes_on_the_results": {"notes": ["In 10²¹ V/m², Vzz comes out as +33.9 (asymmetry 0.00) at Pa. That isn't given as a value, since the f shell may be partly filled, and this calculation can't be relied on for which of its orbitals are filled.", "The remaining notes are on the crystal's structure and ground state.", "The ground state's moments on protactinium are the spins alone, without the orbital moments that spin–orbit coupling brings. The real moments on protactinium, and their order, may be quite different, or they may vanish."]}, "run_times": {"this_property": ["r²SCAN single point with electric field gradients (16 atoms, 392 k-points, spin-polarised): 87 s on 16 vCPUs (Intel Xeon)."]}}